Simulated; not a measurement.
{"formula": "Ag2MnAuCl6", "space_group": "P1", "property": "magnetic ground state among collinear orders", "method": {"name": "r²SCAN+U+rVV10 (U = 1.7 eV on Mn)", "program": "dft", "known_error": "On oxides and halides with a U in our tests, it told rightly whether a magnet has a net moment or is an antiferromagnet in 158 of 184, missed measured ordered moments by 0.3 μB on average, and gave an order to 10 of 11 that really have none. Its competing phases and elements may have used any of our builds. Put on one zero, their energies agreed within 0.13 meV per atom in nine of ten, but about one magnetic run in fifty ended in another state."}, "notes": ["The moments are spins alone, and a site's is that within a sphere whose radius is about 0.4 of its atom's shortest bond.", "A label such as Ag1 counts that element's sites, in the structure's order.", "The values with spin–orbit coupling rest on a further run, with no atom moved and the spins started along c. All the others leave it out.", "The polarisation is averaged over about 0.1 eV.", "Moments that are too large can reverse the polarisation's sign, as they do in iron."], "caution": "Some of these results are doubtful; see the notes after them.", "values": {"magnetic_order": "ferromagnetic", "kind_of_order_is_decided_in_this_method": true, "net_moment_μB_per_formula_unit": 4.01, "magnetisation_T": 0.2, "site_moments_μB": {"Ag1": -0.19, "Ag2": -0.1, "Mn": 4.29, "Au": -0.08, "Cl1": -0.06, "Cl2": -0.08, "Cl5": -0.05, "Cl6": -0.05}, "spin_polarisation_at_fermi_level_percent": 47, "with_spin_orbit": {"sizes_of_spin_moments_μB": {"Ag": 0.14, "Mn": 4.3}, "net_spin_moment_μB_per_formula_unit": 4.04}, "without_it_on_the_same_k_points": {"sizes_of_spin_moments_μB": {"Ag": 0.14, "Mn": 4.29}, "net_spin_moment_μB_per_formula_unit": 4.01}, "list_of_orders": [{"order": "parallel spins", "energy_meV_per_magnetic_atom": 0}, {"order": "spins opposed in none of the Mn–Mn pairs at 6.51 Å, none at 6.70 Å and all at 6.80 Å", "energy_meV_per_magnetic_atom": 11.0}, {"order": "spins opposed in all of the Mn–Mn pairs at 6.51 Å, all at 6.70 Å and all at 6.80 Å", "energy_meV_per_magnetic_atom": 12.2}, {"order": "spins opposed in none of the Mn–Mn pairs at 6.51 Å, all at 6.70 Å and none at 6.80 Å", "energy_meV_per_magnetic_atom": 15.1}]}, "structure": {"cell": {"a": 6.864, "b": 6.514, "c": 6.802, "alpha": 73.2, "beta": 62.98, "gamma": 60.03}, "sites": [["Ag", "1a", 0, 0, 0], ["Ag", "1a", 0.2856, 0.6265, 0.452], ["Mn", "1a", -0.0639, 0.3047, 0.4883], ["Au", "1a", 0.4668, 0.8001, 0.9881], ["Cl", "1a", -0.0296, 0.6599, 0.2754], ["Cl", "1a", 0.1326, 0.3007, 0.7157], ["Cl", "1a", 0.3796, 0.0463, 0.2298], ["Cl", "1a", 0.5139, 0.5552, 0.768], ["Cl", "1a", 0.715, 0.3131, 0.2868], ["Cl", "1a", 0.8975, -0.06, 0.7059]], "relaxed_in": "r²SCAN+U+rVV10 (U = 1.7 eV on Mn)", "starting_structure": "a calculated one from the Alexandria database"}, "ground_state": {"method": "r²SCAN+U+rVV10", "program": "dft", "energy_above_hull_meV_per_atom": 75}, "notes_on_the_results": {"notes": ["By their coarse meshes of k-points, the list's energies can be several meV off.", "The crystal's relaxation moved far from the starting structure.", "The pairs that Cl bridges at over 140° are Ag–Cl–Mn at 4.87 Å (169°), all opposed.", "This is the lowest state found from 18 collinear starts. The list's distances and energies, per Mn, are from rougher runs with fewer k-points, on the structure relaxed from parallel spins. With the two compared states relaxed and with the full k-points, the best other state lies 8.6 meV per Mn higher. The list leaves out further states, from +16.0 up.", "The electrons with a U may settle in several states, and this is the lowest that a search found in this cell.", "The minority spin has a gap of 2.84 eV, with the Fermi level within 0.05 eV of its lower edge.", "The crystal comes out as a metal with its U, which suits insulators: a U favours moments, and an order of charges or orbitals that would open a gap can be missed."]}}